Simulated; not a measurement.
{"material": "amorphous SiO₂/largely crystalline HfO₂ with an oxide layer of 75% Pa and 25% In", "family": "dipole layers between amorphous silica and largely crystalline hafnia", "design": {"dopant": "In", "codopant": "Pa", "share": 75}, "added_cations_1e14_per_cm2": {"In": 1.81, "Pa": 5.44}, "method": "Learned potentials made this structure. NEP89 quenched the two films, and PET-MAD relaxed them, and then, with every mass set to 25 u, melted the middle of the stack at 5000 K, held it at 3200 K for 4.5 ps, cooled it to 1400 K in 9 ps and then to 100 K, and relaxed it. r²SCAN at 500 eV (PAW, Γ point, dipole correction) then relaxed it for up to 12 steps, towards 0.12 eV/Å. Atoms tagged 0 stayed where the potentials put them, and those tagged 2 moved as one body. The undoped stacks' and crystalline oxides' values were calculated beforehand in the DFT code, with the same PAW files. A threshold shift is the vacuum step of a blank, which is the same stack with a layer of HfO₂, less this stack's.", "check_against_measurements": "This method missed its check: for six elements, differences between mean shifts were 0.32 V off, where 0.25 was allowed and predicting no change gives 0.44. That supports a large change's direction, and not its size. The other quantities are unchecked. No measured shift was compared for In. No measured shift was compared for Pa.", "limits": "There is no silicon channel, gate metal or fixed charge, and the layer was put at the interface by hand. The potentials have no explicit long-range electrostatics. PET-MAD's energies favour large dipoles more than r²SCAN's do, so it probably exaggerates differences between layers. The slab's free faces can set its gap. The melt's height is fixed by an assumed volume for each oxide, which the added thickness mostly repeats.", "note": "This is one small glass. Its step scatters from glass to glass by 0.6 to 1.2 V, depending on the layer, so only the mean of many is a prediction. A state's shares are as the DFT code divides it among the atoms, and another division would give other shares.", "zero_of_the_shifts": "The blank only adds HfO₂ to HfO₂, which should shift nothing, yet its vacuum step lies 0.26 ± 0.05 V from that of the stack with no layer, for an unknown cause. So the zero of these shifts is unsure by about that much, and those from the blank were mostly more negative than the measured ones. This layer's mean shift is negative from the blank and positive from the stack with no layer, so the calculation doesn't show which way it moves a threshold.", "threshold_shift_of_all_cells_V": {"mean": -0.176, "standard_error": 0.06, "cells": 127, "mean_from_the_stack_with_no_layer": 0.085}, "r2SCAN": {"vacuum_step_hafnia_less_silica_eV": -1.802, "slab_gap_eV": 2.846, "highest_filled_state_shares": {"O": 0.91, "Si": 0.0, "Hf": 0.04, "Pa": 0.04, "In": 0.0}, "lowest_empty_state_shares": {"O": 0.15, "Si": 0.0, "Hf": 0.02, "Pa": 0.83, "In": 0.0}, "threshold_shift_V": 1.068, "largest_force_left_eV_per_angstrom": 0.34, "dopants": {"In": {"effective_coordination_number": 4.34, "oxygen_bond_angstrom": 2.132, "share_of_its_oxygens_on_Si": 0.33, "share_of_its_oxygens_on_Hf": 0.67}, "Pa": {"effective_coordination_number": 5.61, "oxygen_bond_angstrom": 2.188, "share_of_its_oxygens_on_Si": 0.25, "share_of_its_oxygens_on_Hf": 0.71}}, "Si_O_Si_bridges": 42, "oxygens_on_one_Si": 12, "O_O_bonds": 0}, "structure_from_the_learned_potentials": {"cell_angstrom": [10.5, 10.5, 30.0], "elements": "O O Si O O O O O O O Si O O O Si Si O O Si Si O O Si Si O O Si O Si Si O Si Si Si Si Si O Si Si O Si O Si O O O O O Si O O O O O O Si O O O O O O O Si O O Si O O O O O O Hf Hf Hf O O O Hf O O O O O Hf O O O Hf Hf Hf O O O Hf O O O O O Hf O O O O O O O Hf O O O O Hf O Hf O O Hf Hf O O O Hf O O O O O Hf O Hf Hf Hf Hf O Hf O O O Hf O Hf Pa In O Pa O O Pa O In O O Pa O O O O O O Pa O O O O O O Pa", "tags": "10100010110100101111011010000011100011111111101011110000100000100001011122112221211122111112122221211212212122121111121221112222222111121112222111111111111111111111111111", "positions_angstrom": [[8.449, 8.669, 10.243], [10.096, 2.97, 6.306], [3.12, 2.772, 9.915], [10.276, 7.886, 8.43], [8.275, 9.634, 7.786], [0.673, 5.413, 7.548], [8.167, 4.28, 10.692], [6.567, 9.819, 5.641], [0.867, 6.296, 10.001], [0.477, 0.878, 12.472], [7.968, 6.648, 6.655], [7.674, 8.896, 19.591], [10.433, 0.871, 7.851], [6.603, 4.826, 8.648], [6.29, 7.073, 12.049], [10.237, 1.318, 6.296], [2.422, 7.068, 11.86], [10.175, 3.644, 14.028], [9.384, 0.91, 12.25], [0.858, 6.823, 11.529], [8.426, 7.992, 5.8], [5.565, 0.343, 10.669], [9.812, 2.23, 14.771], [3.906, 7.888, 8.206], [0.328, 5.714, 12.586], [9.047, 0.356, 5.672], [1.273, 0.52, 8.682], [5.052, 3.951, 6.826], [8.095, 9.594, 6.174], [8.754, 8.41, 8.738], [5.927, 3.057, 10.811], [4.797, 9.394, 10.865], [5.235, 1.724, 11.465], [2.573, 0.771, 6.142], [4.541, 2.48, 7.277], [5.128, 10.182, 6.307], [3.741, 9.579, 12.072], [4.952, 2.618, 14.269], [8.833, 8.48, 11.784], [5.973, 8.357, 11.163], [6.626, 4.447, 10.269], [5.115, 7.003, 13.178], [0.497, 4.107, 12.729], [3.135, 4.286, 10.444], [7.123, 0.591, 17.805], [2.347, 10.496, 7.578], [5.49, 1.618, 13.066], [4.578, 6.407, 8.057], [9.365, 3.258, 10.302], [0.131, 3.563, 11.248], [6.018, 5.688, 11.18], [8.962, 1.737, 10.858], [7.896, 7.128, 8.224], [5.435, 1.147, 6.988], [3.135, 2.264, 6.481], [9.962, 4.317, 7.269], [8.664, 9.958, 12.355], [4.354, 2.448, 8.883], [2.32, 7.533, 7.967], [6.473, 6.124, 6.298], [8.878, 5.3, 6.545], [1.109, 0.936, 5.461], [4.037, 8.714, 9.594], [0.96, 6.769, 8.442], [9.624, 3.639, 8.715], [4.681, 8.892, 7.192], [5.628, 5.337, 7.449], [1.808, 2.003, 9.319], [3.78, 10.468, 5.383], [10.405, 8.088, 11.857], [2.844, 6.062, 14.564], [1.159, 10.029, 9.91], [5.807, 5.678, 22.607], [7.062, 2.176, 24.188], [5.973, 2.262, 20.539], [6.34, 9.304, 17.114], [8.53, 5.68, 22.793], [5.808, 2.177, 22.606], [5.77, 0.428, 24.563], [3.561, 7.311, 19.138], [5.768, 7.433, 24.562], [1.884, 0.486, 20.547], [10.416, 9.269, 18.7], [4.758, 3.998, 13.397], [0.515, 3.929, 24.555], [9.646, 7.429, 23.081], [5.308, 6.085, 15.613], [2.137, 7.339, 20.668], [2.699, 0.396, 17.111], [3.333, 0.534, 19.145], [2.247, 2.304, 16.374], [7.064, 9.175, 24.188], [4.967, 7.48, 20.765], [3.282, 2.18, 22.802], [5.81, 9.174, 22.605], [9.644, 3.929, 23.08], [0.516, 0.428, 24.555], [7.738, 6.209, 19.703], [8.532, 9.178, 22.794], [4.601, 3.927, 20.963], [5.374, 9.168, 15.464], [4.394, 7.432, 23.093], [0.859, 3.93, 16.656], [8.211, 7.427, 24.611], [2.956, 3.929, 24.615], [1.974, 3.934, 20.617], [5.768, 3.931, 24.563], [4.58, 0.388, 20.946], [8.209, 3.929, 24.607], [1.807, 9.178, 24.188], [7.17, 3.767, 20.693], [0.514, 7.429, 24.555], [10.082, 7.445, 20.902], [5.962, 3.018, 15.457], [6.169, 5.447, 20.553], [2.438, 9.064, 18.947], [0.734, 2.302, 20.473], [0.558, 5.673, 22.599], [4.653, 2.178, 18.998], [1.808, 5.676, 24.187], [7.063, 5.679, 24.188], [9.876, 0.344, 20.893], [4.943, 9.476, 18.744], [2.442, 8.892, 14.951], [9.645, 0.43, 23.082], [3.28, 9.181, 22.802], [2.956, 0.429, 24.617], [3.28, 5.68, 22.801], [0.555, 2.177, 22.6], [8.211, 0.427, 24.61], [4.396, 0.43, 23.094], [7.135, 3.572, 18.053], [4.148, 7.71, 14.932], [0.914, 9.04, 20.496], [5.97, 9.369, 20.522], [4.396, 3.931, 23.091], [8.4, 9.011, 16.946], [3.407, 3.908, 19.164], [8.862, 1.531, 13.663], [0.557, 9.174, 22.6], [8.528, 2.178, 22.794], [1.809, 2.178, 24.187], [2.954, 7.429, 24.616], [0.737, 5.669, 20.464], [1.523, 9.068, 16.722], [2.074, 5.654, 16.508], [3.511, 3.988, 17.042], [8.708, 0.271, 19.011], [10.138, 5.566, 18.742], [3.564, 1.843, 11.243], [8.596, 7.268, 18.159], [10.03, 3.942, 20.988], [2.079, 0.092, 11.66], [6.484, 7.392, 17.646], [0.622, 1.477, 15.426], [3.434, 5.285, 12.521], [4.904, 5.483, 18.917], [7.855, 7.339, 12.46], [7.135, 0.637, 20.591], [3.348, 7.49, 17.014], [8.87, 2.558, 16.057], [2.296, 5.711, 18.798], [6.017, 4.735, 16.798], [0.59, 7.283, 16.677], [9.941, 2.13, 18.864], [8.269, 5.53, 16.687], [3.554, 2.119, 14.916], [2.13, 2.28, 18.687], [2.039, 3.749, 13.005], [9.333, 3.874, 17.597]]}, "structure_after_r2SCAN": {"cell_angstrom": [10.5, 10.5, 30.0], "elements": "O O Si O O O O O O O Si O O O Si Si O O Si Si O O Si Si O O Si O Si Si O Si Si Si Si Si O Si Si O Si O Si O O O O O Si O O O O O O Si O O O O O O O Si O O Si O O O O O O Hf Hf Hf O O O Hf O O O O O Hf O O O Hf Hf Hf O O O Hf O O O O O Hf O O O O O O O Hf O O O O Hf O Hf O O Hf Hf O O O Hf O O O O O Hf O Hf Hf Hf Hf O Hf O O O Hf O Hf Pa In O Pa O O Pa O In O O Pa O O O O O O Pa O O O O O O Pa", "tags": "10100010110100101111011010000011100011111111101011110000100000100001011122112221211122111112122221211212212122121111121221112222222111121112222111111111111111111111111111", "positions_angstrom": [[8.601, 8.828, 10.23], [10.096, 2.97, 6.306], [3.108, 2.732, 9.908], [10.276, 7.886, 8.43], [8.275, 9.634, 7.786], [0.673, 5.413, 7.548], [8.269, 4.318, 10.712], [6.567, 9.819, 5.641], [0.802, 6.289, 9.989], [0.601, 0.873, 12.5], [7.968, 6.648, 6.655], [8.227, 9.434, 18.866], [10.433, 0.871, 7.851], [6.603, 4.826, 8.648], [6.452, 7.144, 11.774], [10.237, 1.318, 6.296], [2.463, 7.212, 11.637], [10.222, 3.773, 13.928], [9.51, 0.975, 12.314], [0.881, 6.933, 11.464], [8.426, 7.992, 5.8], [5.627, 0.369, 10.522], [9.925, 2.42, 14.779], [3.906, 7.888, 8.206], [0.338, 5.876, 12.557], [9.047, 0.356, 5.672], [1.273, 0.52, 8.682], [5.052, 3.951, 6.826], [8.095, 9.594, 6.174], [8.754, 8.41, 8.738], [6.024, 3.062, 10.654], [4.943, 9.403, 10.733], [5.319, 1.754, 11.314], [2.573, 0.771, 6.142], [4.541, 2.48, 7.277], [5.128, 10.182, 6.307], [4.021, 9.513, 12.083], [5.235, 2.898, 13.945], [8.943, 8.615, 11.766], [6.179, 8.387, 10.806], [6.747, 4.44, 10.213], [5.203, 7.141, 12.785], [0.596, 4.284, 12.686], [3.11, 4.268, 10.398], [7.187, 1.064, 17.297], [2.347, 10.496, 7.578], [5.747, 1.757, 12.88], [4.578, 6.407, 8.057], [9.478, 3.305, 10.32], [0.263, 3.679, 11.229], [6.152, 5.728, 11.028], [9.102, 1.806, 10.928], [7.896, 7.128, 8.224], [5.435, 1.147, 6.988], [3.135, 2.264, 6.481], [9.962, 4.317, 7.269], [8.724, 10.05, 12.417], [4.354, 2.448, 8.883], [2.32, 7.533, 7.967], [6.473, 6.124, 6.298], [8.878, 5.3, 6.545], [1.109, 0.936, 5.461], [4.011, 8.724, 9.592], [0.96, 6.769, 8.442], [9.624, 3.639, 8.715], [4.681, 8.892, 7.192], [5.628, 5.337, 7.449], [1.794, 2.017, 9.288], [3.78, 10.468, 5.383], [10.521, 8.248, 11.853], [3.004, 6.505, 14.154], [1.251, 10.058, 9.953], [6.383, 6.268, 21.876], [7.638, 2.766, 23.458], [6.576, 2.904, 19.73], [6.674, 9.81, 16.36], [9.106, 6.27, 22.063], [6.384, 2.766, 21.876], [6.346, 1.017, 23.833], [4.0, 7.961, 18.47], [6.344, 8.023, 23.832], [2.492, 1.064, 19.963], [10.776, 9.898, 17.959], [4.963, 4.226, 13.02], [1.091, 4.518, 23.824], [10.223, 8.018, 22.351], [5.436, 6.653, 15.212], [2.679, 7.949, 20.021], [3.122, 0.946, 16.54], [3.851, 1.074, 18.512], [2.518, 2.881, 15.948], [7.64, 9.764, 23.458], [5.536, 8.052, 20.076], [3.859, 2.769, 22.072], [6.387, 9.763, 21.874], [10.221, 4.518, 22.35], [1.092, 1.017, 23.825], [8.257, 6.684, 18.85], [9.108, 9.767, 22.064], [5.178, 4.54, 20.215], [5.63, 9.567, 14.774], [4.97, 8.021, 22.362], [1.074, 4.415, 16.291], [8.788, 8.016, 23.881], [3.533, 4.518, 23.884], [2.487, 4.514, 20.003], [6.345, 4.52, 23.833], [5.202, 0.958, 20.196], [8.786, 4.518, 23.876], [2.383, 9.767, 23.458], [7.736, 4.399, 20.218], [1.091, 8.018, 23.825], [10.598, 8.044, 20.177], [6.282, 3.452, 15.051], [6.693, 6.03, 19.816], [2.778, 9.67, 18.282], [1.246, 2.8, 19.806], [1.134, 6.262, 21.868], [5.032, 2.764, 18.368], [2.384, 6.266, 23.456], [7.64, 6.268, 23.457], [10.478, 0.912, 20.177], [5.344, 9.811, 18.067], [2.531, 9.493, 14.218], [10.222, 1.019, 22.352], [3.856, 9.77, 22.072], [3.532, 1.019, 23.887], [3.857, 6.27, 22.07], [1.131, 2.766, 21.87], [8.788, 1.017, 23.879], [4.972, 1.019, 22.363], [7.269, 4.161, 17.78], [4.228, 8.266, 14.255], [1.322, 9.713, 19.794], [6.529, 9.939, 19.788], [4.973, 4.52, 22.361], [8.768, 9.821, 16.3], [3.858, 4.486, 18.557], [8.998, 1.594, 13.746], [1.133, 9.763, 21.87], [9.104, 2.767, 22.064], [2.385, 2.768, 23.456], [3.531, 8.018, 23.885], [1.276, 6.297, 19.766], [1.811, 9.782, 16.116], [2.172, 6.223, 16.032], [3.843, 4.512, 16.445], [9.064, 0.87, 18.081], [10.658, 6.295, 18.028], [3.637, 1.831, 11.223], [9.158, 7.899, 17.386], [10.533, 4.568, 20.154], [2.153, -0.171, 11.81], [7.114, 7.932, 16.788], [0.823, 1.701, 15.353], [3.566, 5.464, 12.253], [5.306, 6.147, 18.204], [7.954, 7.43, 12.345], [7.764, 1.259, 19.81], [3.503, 8.198, 16.33], [9.1, 2.787, 16.126], [2.732, 6.301, 18.144], [6.291, 5.28, 16.219], [0.728, 7.97, 16.04], [10.341, 2.688, 18.358], [8.672, 5.842, 16.231], [3.829, 2.448, 14.554], [2.549, 2.813, 18.1], [2.144, 4.077, 13.06], [9.568, 4.491, 17.489]]}, "run_times": ["melt and quench of 2 cells with the learned potential PET-MAD, 64 runs (170 atoms): 4,447 to 6,312 s each on 4 vCPUs (AMD EPYC).", "r²SCAN relaxation, 128 runs (170 atoms): 335 to 3,341 s each on 16 vCPUs (AMD EPYC, Intel Xeon).", "HSE06 single point, 4 runs (170 atoms): 583 to 734 s each on 16 vCPUs (AMD EPYC)."]}